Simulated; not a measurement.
{"formula": "Mg2NiCr3S8", "space_group": "R-3m", "property": "phonon spectrum", "method": {"name": "harmonic phonons by finite displacements in r²SCAN", "program": "The DFT code for the forces and phonopy 4.13 for the interpolation, with our own scripts for the force constants and sums", "known_error": "In our tests on crystals that r²SCAN makes magnetic metals, the highest optical frequency at Γ, without any longitudinal shift, was typically 4% from the measured one and at worst 19% (12 crystals), but it gave a stable ferromagnet (hcp Co) a large imaginary mode in two programs."}, "notes": ["The force constants are from frozen waves at 4 distinct wavevectors, on a superlattice that is at least 14 Å across. The softest waves were calculated again with more k-points.", "The electrons are smeared by 0.15 eV, which weakens any anomaly that comes from the Fermi surface.", "The sums over the modes are given whether or not the crystal survives to each temperature, and leave out anharmonicity, thermal expansion, the electrons' part and the spins' part.", "The forces are those of its calculated ferrimagnetic order at 0 K.", "The k-points can move a metal's low modes far: in our tests a denser mesh raised one by half in one metal, and made a large imaginary one real in another.", "An instability that the Fermi surface causes between the calculated wavevectors could be missed, as could a weak one to a uniform strain.", "The Debye temperature is that of a Debye spectrum with the same mean frequency, and can lie far from the usual one, which rests on the sound waves.", "The dispersion's lines are in the reciprocal axes of the conventional cell, and run from Γ up to the wave that doubles the primitive cell. A point with * is interpolated, which is least sure for the lowest branches, and can make a real mode imaginary.", "Wavevectors q are in the reciprocal axes of the conventional cell.", "The remaining notes are on the crystal's structure and ground state.", "Without a U, r²SCAN can turn an insulating sulfide or selenide with moments into a metal, as r²SCAN did GaV₄S₈ in our tests, though most such metals had no gap in HSE06 either.", "r²SCAN can give a metal moments that are too large, or that the real one lacks, and can choose the wrong order."], "caution": "Some of these results are doubtful; see the notes after them.", "values": {"has_imaginary_modes": false, "highest_frequency_cm-1": 412, "optical_frequencies_at_gamma_cm-1": [67, 67, 128, 130, 130, 152, 154, 154, 189, 202, 202, 204, 204, 240, 244, 244, 263, 263, 268, 276, 292, 292, 298, 301, 302, 302, 304, 304, 312, 316, 316, 364, 371, 371, 374, 378, 378, 391, 395], "frequencies_at_zone_boundary_cm-1": {"q = (0, 1/2, 1)": [22, 96, 104, 105, 106, 125, 155, 163, 163, 167, 171, 172, 194, 204, 209, 220, 223, 229, 239, 243, 252, 257, 265, 274, 279, 283, 284, 288, 292, 297, 309, 316, 328, 330, 350, 352, 364, 373, 375, 378, 393, 402], "q = (0, 0, 3/2)": [50, 50, 109, 109, 115, 127, 150, 150, 164, 165, 168, 168, 209, 209, 221, 221, 222, 224, 246, 246, 256, 258, 258, 274, 274, 284, 289, 289, 294, 298, 306, 306, 318, 318, 341, 371, 371, 377, 377, 383, 392, 412], "q = (1/2, 0, 1/2)": [69, 69, 85, 99, 118, 140, 151, 161, 162, 174, 175, 178, 180, 194, 210, 227, 228, 242, 243, 249, 250, 258, 262, 273, 284, 286, 288, 291, 296, 301, 306, 313, 322, 327, 357, 371, 371, 373, 375, 381, 392, 397]}, "dispersion_cm-1": {"(ζ, 0, 0)": {"ζ = 0": [0, 0, 0, 67, 67, 128, 130, 130, 152, 154, 154, 189, 202, 202, 204, 204, 240, 244, 244, 263, 263, 268, 276, 292, 292, 298, 301, 302, 302, 304, 304, 312, 316, 316, 364, 371, 371, 374, 378, 378, 391, 395], "ζ = 3/4*": [50, 85, 99, 109, 112, 125, 139, 152, 159, 164, 170, 186, 196, 202, 207, 219, 230, 242, 244, 244, 249, 258, 259, 273, 275, 285, 291, 291, 294, 303, 306, 315, 319, 323, 349, 370, 371, 375, 376, 378, 390, 405], "ζ = 3/2": [22, 96, 104, 105, 106, 125, 155, 163, 163, 167, 171, 172, 194, 204, 209, 220, 223, 229, 239, 243, 252, 257, 265, 274, 279, 283, 284, 288, 292, 297, 309, 316, 328, 330, 350, 352, 364, 373, 375, 378, 393, 402]}, "(ζ, ζ, 0)": {"ζ = 0": [0, 0, 0, 67, 67, 128, 130, 130, 152, 154, 154, 189, 202, 202, 204, 204, 240, 244, 244, 263, 263, 268, 276, 292, 292, 298, 301, 302, 302, 304, 304, 312, 316, 316, 364, 371, 371, 374, 378, 378, 391, 395], "ζ = 1/3*": [72, 92, 102, 106, 110, 131, 151, 158, 161, 162, 183, 184, 185, 200, 207, 222, 230, 231, 236, 239, 251, 258, 260, 273, 275, 289, 289, 293, 299, 300, 305, 312, 326, 330, 352, 362, 371, 372, 373, 376, 394, 398], "ζ = 1/2": [22, 96, 104, 105, 106, 125, 155, 163, 163, 167, 171, 172, 194, 204, 209, 220, 223, 229, 239, 243, 252, 257, 265, 274, 279, 283, 284, 288, 292, 297, 309, 316, 328, 330, 350, 352, 364, 373, 375, 378, 393, 402]}, "(0, 0, ζ)": {"ζ = 0": [0, 0, 0, 67, 67, 128, 130, 130, 152, 154, 154, 189, 202, 202, 204, 204, 240, 244, 244, 263, 263, 268, 276, 292, 292, 298, 301, 302, 302, 304, 304, 312, 316, 316, 364, 371, 371, 374, 378, 378, 391, 395], "ζ = 3/4*": [34, 34, 85, 99, 99, 121, 138, 138, 159, 159, 163, 185, 198, 198, 216, 216, 222, 247, 247, 247, 258, 258, 267, 288, 288, 289, 292, 293, 293, 306, 306, 314, 316, 316, 350, 371, 371, 377, 377, 380, 392, 402], "ζ = 3/2": [50, 50, 109, 109, 115, 127, 150, 150, 164, 165, 168, 168, 209, 209, 221, 221, 222, 224, 246, 246, 256, 258, 258, 274, 274, 284, 289, 289, 294, 298, 306, 306, 318, 318, 341, 371, 371, 377, 377, 383, 392, 412]}}, "density_of_states": {"bin_width_cm-1": 25, "percent_of_modes": [0, 1, 3, 3, 6, 5, 8, 6, 6, 10, 9, 12, 10, 3, 9, 8, 1]}, "mean_frequency_cm-1": 247, "mean_frequency_by_element_cm-1": {"Mg": 262, "Ni": 204, "Cr": 235, "S": 254}, "debye_temperature_of_the_mean_frequency_K": 474, "widest_gap_cm-1": 10, "branch_groups": [{"branches": 34, "range_cm-1": [0, 331], "kinetic_energy_percent": {"S": 55, "Cr": 25, "Mg": 12}}, {"branches": 6, "range_cm-1": [341, 383], "kinetic_energy_percent": {"S": 67, "Mg": 23}}, {"branches": 2, "range_cm-1": [389, 412], "kinetic_energy_percent": {"S": 70, "Mg": 27}}], "zero_point_energy_meV_per_atom": 46.0, "vibrational_free_energy_meV_per_atom": {"50 K": 46, "100 K": 44, "200 K": 32, "298 K": 11, "600 K": -93, "1000 K": -290}, "vibrational_entropy_J_per_K_mol_atoms": {"50 K": 1.4, "100 K": 5.9, "200 K": 16.3, "298 K": 24.5, "600 K": 40.8, "1000 K": 53.2}, "isochoric_heat_capacity_J_per_K_mol_atoms": {"50 K": 3.3, "100 K": 10.5, "200 K": 19.0, "298 K": 21.9, "600 K": 24.1, "1000 K": 24.6}, "isochoric_specific_heat_at_298_K_J_per_g_K": 0.59, "mean_on_site_force_constant_N_per_m": {"Mg": 111, "Ni": 160, "Cr": 193, "S": 138}, "rms_displacement_along_one_axis_at_298_K_Å": {"Mg": 0.097, "Ni": 0.08, "Cr": 0.083, "S": 0.095}, "rms_displacement_along_one_axis_at_0_K_Å": {"Mg": 0.057, "Ni": 0.041, "Cr": 0.042, "S": 0.051}, "rms_displacement_by_axis_at_298_K_Å": {"Mg": {"c": 0.093, "perpendicular to c": 0.1}, "Ni": {"c": 0.078, "perpendicular to c": 0.081}, "Cr": {"c": 0.081, "perpendicular to c": 0.083}, "S": {"c": 0.096, "perpendicular to c": 0.095}}}, "structure": {"cell": {"a": 7.156, "c": 17.491}, "sites": [["Mg", "6c", 0, 0, 0.3753], ["Ni", "3a", 0, 0, 0], ["Cr", "9d", 0.5, 0, 0.5], ["S", "6c", 0, 0, 0.2378], ["S", "18h", 0.1476, 0.8524, 0.0861]], "relaxed_in": "r²SCAN", "starting_structure": "a calculated one from the Materials Project"}, "ground_state": {"method": "r²SCAN", "program": "dft", "energy_above_hull_meV_per_atom": 51, "magnetic_order": "ferrimagnetic"}, "notes_on_the_results": {"notes": ["The zone's boundary is listed only where a wave doubles the cell. The softest mode there has 76% of its kinetic energy on S and 17% on Cr. S moves furthest.", "It's calculated as a metal, without LO–TO splitting, so if the real crystal has a gap, the top of each band of modes may be too low."]}, "run_times": {"this_property": ["r²SCAN single point, 62 runs (spin-polarised): from 14 s (14 atoms, 6×6×6 k-mesh) to 4.0 min (28 atoms, 256 k-points) on 16 vCPUs, summing to 98 min.", "phonopy, phonon spectrum and thermal properties from given force constants (14 atoms): 2 s on 4 vCPUs (AMD EPYC).", "phonopy, phonon density of states from given force constants (14 atoms): 1 s on 4 vCPUs (AMD EPYC).", "phonopy, phonon dispersion from given force constants (14 atoms): 1 s on 4 vCPUs (AMD EPYC).", "Together these used 26 vCPU-hours."]}}